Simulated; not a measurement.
{"formula": "Ho5Os4Ge10", "space_group": "P4/mbm", "property": "electric field gradients and quadrupole couplings", "method": {"name": "r²SCAN", "program": "our DFT code", "known_error": "These runs use's own PAW data, which differ from the ground state's."}, "notes": ["The gradients are for atoms at rest. Vzz is the tensor's principal value of largest size. A coupling is the size of eQVzz/h, for the isotope's tabulated quadrupole moment Q (Stone, IAEA, INDC(NDS)-0833, 2021). A site's number counts its element's sites in the structure's order.", "Spin–orbit coupling is left out, which can move the gradients at and beside Os. In our tests it moved some heavy elements' by next to nothing, and Bi's in Bi₂Se₃ by over half.", "We haven't compared a gradient at Os with measurement, so the known error doesn't cover it.", "In our tests on five metals of lanthanides with 4f in the core, each relaxed in both codes, our DFT code's and VASP's gradients at atoms other than the lanthanide and Pt differed by up to a quarter, and small ones and their asymmetries by more.", "Any hyperfine field from the 4f moments of Ho is left out.", "The remaining notes are on the crystal's structure and ground state.", "Ho is calculated as trivalent, with its 4f electrons held in the core, so their moment and levels are left out. Its PAW file is pslibrary's, regenerated with an added f projector that was set by agreement with VASP.", "The ground state's values with spin–orbit coupling are our DFT code's without it, plus the changes that VASP finds in r²SCAN, since our DFT code can't add it with our PAW files that hold 4f electrons in the core."], "caution": "Some of these results are doubtful; see the notes after them.", "structure": {"cell": {"a": 12.995, "c": 4.284}, "sites": [["Ho", "2a", 0, 0, 0], ["Ho", "4h", 0.1176, 0.6176, 0.5], ["Ho", "4h", 0.3274, 0.8274, 0.5], ["Os", "8i", 0.0187, 0.2468, 0], ["Ge", "4g", 0.4322, 0.9322, 0], ["Ge", "8i", 0.1644, 0.8005, 0], ["Ge", "8j", 0.0079, 0.1582, 0.5]], "relaxed_in": "r²SCAN", "starting_structure": "a calculated one from the Materials Project"}, "values": {"sites": {"Ho1": {"Vzz_1e21_V_per_m2": null}, "Ho2": {"Vzz_1e21_V_per_m2": null}, "Ho3": {"Vzz_1e21_V_per_m2": null}, "Os": {"Vzz_1e21_V_per_m2": -9.47, "asymmetry": 0.76, "Vzz_axis": "at right angles to c", "isotope": "189Os", "quadrupole_coupling_size_MHz": 197, "highest_NQR_line_MHz": 108}, "Ge1": {"Vzz_1e21_V_per_m2": -7.78, "asymmetry": 0.1, "isotope": "73Ge", "quadrupole_coupling_size_MHz": 36.9, "highest_NQR_line_MHz": 6.14}, "Ge2": {"Vzz_1e21_V_per_m2": -14.3, "asymmetry": 0.0, "isotope": "73Ge", "quadrupole_coupling_size_MHz": 67.9, "highest_NQR_line_MHz": 11.3}, "Ge3": {"Vzz_1e21_V_per_m2": 21.1, "asymmetry": 0.59, "isotope": "73Ge", "quadrupole_coupling_size_MHz": 100, "highest_NQR_line_MHz": 16.2}}}, "ground_state": {"method": "r²SCAN", "program": "our DFT code", "energy_above_hull_meV_per_atom": 0, "magnetic_order_without_4f_moments": "none"}, "notes_on_the_results": {"notes": ["In 10²¹ V/m², Vzz comes out as +9.2 (asymmetry 0.00) at Ho1, −10.6 (asymmetry 0.79) at Ho2 and +13.0 (asymmetry 0.08) at Ho3. That isn't given as a value, since the 4f electrons are frozen as a round shell, which leaves out their own gradient.", "By Löwdin's projections in our DFT code, Os's d orbitals hold 7.20 electrons, and dxy + dx²−y² − (dxz + dyz)/2 − dz² is −0.01, with z along the axis of Vzz. These counts move charge from anions to cations, so they compare only between sites with like neighbours, and to about 0.03 electron. A positive imbalance makes Vzz more positive, but uneven p orbitals, which aren't counted, often outweigh it.", "At Ge1, Ge2 and Ge3, a coarser mesh of k-points may change the gradient by up to a quarter, or by 0.04 × 10²¹ V/m² where it is small."]}, "run_times": {"this_property": ["Our DFT code, r²SCAN single point with electric field gradients (38 atoms, 144 k-points): 4.8 min on 4 vCPUs (Intel Xeon).", "Our DFT code, r²SCAN single point with electric field gradients on a coarser k-mesh as a check (38 atoms, 80 k-points): 2.9 min on 4 vCPUs (Intel Xeon).", "Our DFT code, r²SCAN single point (38 atoms, 126 k-points): 92 s on 16 vCPUs (Intel Xeon).", "Together these used 55 vCPU-minutes."]}}